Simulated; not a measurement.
{"formula": "Y2OS2", "space_group": "P2_1/c", "property": "point defect", "of": {"defect": "interstitial O"}, "method": {"name": "DD-RSH-CAM supercell at one k-point, with the atoms held where r²SCAN left them after a search in PBEsol, and corrected for its size", "program": "VASP 6.6.1, with our DFT code for the band gap and the permittivities, and pydefect 0.10.1 for the correction"}, "notes": ["Charges from +2 to −2 were calculated, in a supercell of 60 atoms whose images lie 9.7 Å apart. There, at one mean-value k-point, away from Γ, VASP relaxed 16 defect structures with PBEsol, and then, with r²SCAN, the best at each charge that the defect held. A relaxation stops, often at its first step in the second functional, once it is predicted to gain under 4 meV more in the first or 8 meV in the second, and that gain is counted. One that runs out of steps may have up to 50 meV left. The size correction (after Kumagai and Oba) uses a static permittivity of 15.8 to 17.3 by axis.", "Only its likeliest places were calculated, so a lower one may have been missed. Only the nearest neighbours are listed, so longer bonds may be left out.", "In our tests on nine oxides of Zn, Cd or main-group metals, DD-RSH-CAM's gap was always wider than the measured one, by 0.7 eV on average. So this gap may be too wide, and levels may lie nearer one edge or both than is given.", "The remaining notes are on the crystal's structure and ground state.", "The gap in r²SCAN is typically 20 to 30% too narrow, by our tests."], "caution": "Some of these results are doubtful; see the notes after them.", "structure": {"cell": {"a": 8.282, "b": 6.89, "c": 6.866, "beta": 99.48}, "sites": [["Y", "4e", 0.0757, 0.1444, 0.3217], ["Y", "4e", 0.3612, 0.5541, 0.2497], ["O", "4e", 0.1166, 0.0872, 0.6494], ["S", "4e", 0.1801, 0.6335, 0.5758], ["S", "4e", 0.4241, 0.2234, 0.4694]], "relaxed_in": "r²SCAN", "starting_structure": "a measured one from the Crystallography Open Database"}, "values": {"host_band_gap_eV": 4.05, "stable_charges": [2, 0, -2], "transition_levels": [{"charges": "+2/0", "above_valence_band_eV": 0.68, "below_conduction_band_eV": 3.37}, {"charges": "0/-2", "above_valence_band_eV": 2.25, "below_conduction_band_eV": 1.8}]}, "ground_state": {"method": "r²SCAN", "program": "our DFT code", "energy_above_hull_meV_per_atom": 11, "magnetic_order": "none"}, "notes_on_the_results": {"notes": ["VASP then ran DD-RSH-CAM on five of the defect's structures and on the perfect cell, with the atoms held. Those are the states that were stable in r²SCAN or might become so, and the hybrid hasn't tested any other charge. The valence-band top is the perfect cell's highest level, moved by r²SCAN's step from its k-point to the true top, and the gap of 4.0 eV is DD-RSH-CAM's by our DFT code. DD-RSH-CAM's share of exact exchange falls from 100% at short range to 18% at long range, which is the inverse of the crystal's electronic permittivity, and is half way between at 0.4 Å.", "As the Fermi level rises through the gap, the defect's charge goes from +2 to 0, then −2. (+2/0) lies 0.68 eV above the valence-band top and 3.37 eV below the conduction-band bottom. It takes more than one electron at once (negative U), and there the charge +1 lies 0.33 eV higher. (0/−2) lies 2.25 eV above the valence-band top and 1.80 eV below the conduction-band bottom. It takes more than one electron at once (negative U), and there the charge −1 lies 0.73 eV higher.", "Counting from the valence-band top, the study from r²SCAN's energies, in HSE06's gap of 3.6 eV, has (+2/0) at 0.43 eV; (0/−2) at 1.80 eV. That puts (+2/0) 3.15 eV and (0/−2) 1.78 eV below HSE06's conduction-band bottom.", "At a charge of −2, it has 3 Y at 2.14 to 2.24 Å. At a charge of 0, it has 1 S at 1.65 Å. At a charge of +2, it has 1 S at 1.61 Å, and one S atom has moved 1.2 Å away from it.", "At a charge of +1, DD-RSH-CAM leaves a force of 1.8 eV/Å, net of any in the perfect cell, on an atom of a localised state that misses being stable by 0.33 eV, so that state might gain up to some tenths of an eV by relaxing."], "on_the_method": {"known_error": "This sort of defect wasn't checked systematically, but donors' levels deeper than 0.1 eV were 0.4 eV from measured ones on average, and anion vacancies' 0.2 eV."}}, "run_times": {"this_property": ["Our DFT code, r²SCAN DFPT permittivity and Born charges with their ground state (20 atoms, 24 k-points, further k-points of its own for the field's response): 24 s on 16 vCPUs (AMD EPYC).", "Our DFT code, RPA@r²SCAN dielectric matrix at one q-point with its ground state (20 atoms, 2 k-points, 1,612 empty bands, 150 eV screening cutoff): 54 s on 16 vCPUs (AMD EPYC).", "Our DFT code, DD-RSH-CAM single point (20 atoms, 24 k-points): 2.0 min on 16 vCPUs (AMD EPYC).", "Our DFT code, DD-RSH-CAM's screened stand-in single point with band energies (20 atoms, 24 k-points, bands at 1 k-point): 2.9 min on 16 vCPUs (AMD EPYC).", "Our DFT code, r²SCAN single point (20 atoms, 24 k-points): 11 s on 4 vCPUs (AMD EPYC).", "Our DFT code, HSE06 single point with band energies (20 atoms, 24 k-points, bands at 1 k-point): 1.8 min on 16 vCPUs (AMD EPYC).", "Our DFT code, r²SCAN single point with band energies (20 atoms, 54 k-points, bands at 4 k-points): 18 s on 4 vCPUs (AMD EPYC).", "Our DFT code, r²SCAN DFPT Γ-point phonons, permittivity and Born charges with their ground state (20 atoms, 24 k-points, further k-points of its own for the field's response): 55 s on 16 vCPUs (AMD EPYC).", "pydefect, finite-size charge corrections, 19 runs: 2 to 3 s each on 4 vCPUs, summing to 50 s.", "Its runs, timed or not, include those on the perfect crystal, and the semilocal search for the defect's structures."]}}